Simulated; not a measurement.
{"formula": "Ni3TeO6", "space_group": "R3", "property": "sound speeds, the Debye temperature, and rough estimates of the thermal conductivity", "method": {"name": "Christoffel's equation for sound, starting from the crystal as relaxed in vdW-DF-cx", "program": "VASP 6.6.1", "run_in": "vdW-DF-cx", "by_quantity": ["Debye temperature, longitudinal speed of sound, transverse speed of sound: vdW-DF-cx, from the elastic constants"], "in_general": "The elastic constants, from strained cells in the ground state's own method, give the speeds and the Debye temperature. Cahill's model gives the conductivity of a glass, and Slack's formula a rough one for the crystal, with no scattering calculated and the anharmonicity guessed from Poisson's ratio. In our test on 51 measured crystals, with r²SCAN's elastic constants, Slack's was typically off by a factor of 2.6, either way. The ground state's own program gives the stresses. Our own scripts fit the elastic constants to them, and apply the published formulas."}, "structure": {"cell": {"a": 5.092, "c": 13.763}, "sites": [["Ni", "3a", 0, 0, 0], ["Ni", "3a", 0, 0, 0.2015], ["Ni", "3a", 0, 0, 0.496], ["Te", "3a", 0, 0, 0.6954], ["O", "9b", 0.028, 0.6712, 0.7629], ["O", "9b", 0.0292, 0.3665, 0.2654]], "relaxed_in": "vdW-DF-cx", "starting_structure": "a measured one from the Crystallography Open Database"}, "values": {"longitudinal_sound_speed_of_a_polycrystal_in_km/s": 6.62, "shear_sound_speed_of_a_polycrystal_in_km/s": 3.39, "Debye_mean_of_the_sound_speeds_in_km/s": 3.79, "highest_sound_speed_in_any_direction_in_km/s": 6.77, "lowest_sound_speed_in_any_direction_in_km/s": 3.23, "acoustic_impedance_of_a_polycrystal_in_MRayl": 42.6, "Debye_temperature_from_the_elastic_constants_in_K": 519, "least_lattice_thermal_conductivity_at_300_K_by_Cahill's_model_in_W/(m_K)": 1.28, "lattice_thermal_conductivity_at_300_K_by_Slack's_formula_in_W/(m_K)": 7.2}, "notes_on_the_results": {"notes": ["Sound, from the elastic constants by VASP's vdW-DF-cx: in a polycrystal 6.62 km/s lengthwise and 3.39 in shear, from a bulk modulus of 184 GPa, a shear modulus of 73.9 GPa and a density of 6.44 g/cm³. Its acoustic impedance is 42.6 MRayl.", "The three waves' speeds in km/s are 6.74, 3.49 and 3.39 along a; 6.20, 3.49 and 3.49 along c. Over all directions they range from 3.23 to 6.77.", "Debye temperature: 519 K, from a mean speed of 3.79 km/s, which is over the single crystal's directions and weights the slowest waves most.", "Cahill's model gives 1.28 W/(m K) at 300 K for the conductivity that its lattice would have as a glass, which is roughly the least that it could have.", "Slack's formula gives 7.2 W/(m K) at 300 K, for 10 atoms in the primitive cell and a Grüneisen parameter of 1.92, which is only guessed from Poisson's ratio, 0.32. No scattering of phonons was calculated."]}, "run_times": {"this_calculation": ["The learned potential PET-OMat, finite-difference Hessian to precondition DFT's relaxation, 5 runs (10 atoms): 10 to 11 s each on 4 vCPUs (AMD EPYC), summing to 54 s.", "VASP, vdW-DF-cx relaxation in a fixed cell for the elastic constants, 5 runs (10 atoms, 11×11×11 k-mesh, spin-polarised): from 10 min (2 steps) to 2.5 h (4 steps) on 16 vCPUs (AMD EPYC), summing to 8.4 h.", "Together these used 134 vCPU-hours."]}}